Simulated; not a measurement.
{"formula": "Ba2Co2ClF7", "space_group": "P2_1/m", "property": "phonon spectrum", "method": {"name": "harmonic phonons by finite displacements in r²SCAN+U", "program": "The DFT code for the forces and phonopy 4.13 for the interpolation, with our own scripts for the force constants and sums", "known_error": "In our tests of r²SCAN on magnetic insulators, mostly with a U, the highest optical frequency at Γ, without any longitudinal shift, was typically 1% from the measured one and at worst 35% (17 crystals), and the entropy, which lacks the spins' part, up to 22% too low (4)."}, "notes": ["The force constants are from frozen waves at 8 distinct wavevectors, on a superlattice that is at least 11 Å across.", "The LO–TO splitting is from Born charges and ε∞ found by perturbation theory with PBEsol+U, on the crystal as relaxed in PBEsol+U, with a U of 3.32 eV on Co, so the longitudinal modes and the highest frequency are less sure than the rest.", "The optical frequencies at Γ are without the shift of the longitudinal modes.", "The sums over the modes are given whether or not the crystal survives to each temperature, and leave out anharmonicity, thermal expansion and the spins' part.", "The forces are those of its calculated ferrimagnetic order at 0 K.", "An instability between the calculated wavevectors could be missed, as could a weak one to a uniform strain.", "The Debye temperature is that of a Debye spectrum with the same mean frequency, and can lie far from the usual one, which rests on the sound waves.", "The dispersion's lines are in the reciprocal axes of the conventional cell, and run from Γ up to the wave that doubles the primitive cell. A point with * is interpolated, which is least sure for the lowest branches, and can make a real mode imaginary. At ζ = 0 the longitudinal modes have their shift for that direction.", "Wavevectors q are in the reciprocal axes of the conventional cell.", "The remaining notes are on the crystal's structure and ground state.", "In our tests on five chlorides and bromides, the gap in r²SCAN with a U was up to 1.5 eV too narrow. We have tested no fluoride, whose gap may be several eV too narrow.", "r²SCAN+U can choose the wrong magnetic order, or give one to a crystal that really has none."], "values": {"has_imaginary_modes": false, "highest_frequency_cm-1": 512, "optical_frequencies_at_gamma_cm-1": [37, 42, 59, 66, 74, 79, 82, 84, 90, 95, 101, 105, 114, 120, 123, 124, 129, 129, 129, 130, 136, 140, 144, 152, 154, 174, 175, 180, 182, 187, 187, 187, 197, 202, 205, 208, 214, 219, 220, 224, 225, 229, 231, 237, 246, 249, 250, 252, 256, 262, 263, 285, 288, 298, 300, 311, 315, 356, 360, 363, 367, 404, 405, 427, 432, 433, 445, 496, 502], "highest_longitudinal_frequency_at_gamma_cm-1": 509, "frequencies_at_zone_boundary_cm-1": {"q = (0, 0, 1/2)": [30, 38, 42, 43, 53, 53, 70, 75, 82, 86, 86, 88, 90, 99, 102, 106, 122, 124, 125, 126, 126, 133, 135, 137, 143, 150, 154, 160, 173, 173, 173, 178, 181, 181, 199, 202, 205, 208, 213, 217, 218, 219, 224, 229, 230, 239, 242, 242, 250, 252, 253, 261, 262, 286, 287, 295, 299, 300, 311, 319, 355, 362, 364, 395, 404, 410, 420, 431, 434, 463, 490, 510], "q = (1/2, 0, 0)": [38, 40, 41, 48, 52, 59, 65, 65, 83, 84, 86, 86, 98, 104, 106, 113, 121, 121, 124, 125, 131, 132, 133, 134, 138, 143, 154, 159, 171, 177, 179, 180, 185, 185, 188, 204, 206, 210, 213, 217, 220, 221, 222, 225, 229, 231, 234, 247, 249, 251, 255, 262, 263, 267, 270, 306, 307, 315, 315, 327, 353, 355, 361, 371, 401, 421, 432, 435, 440, 446, 501, 510], "q = (1/2, 0, 1/2)": [40, 43, 59, 62, 62, 63, 64, 72, 72, 86, 86, 86, 92, 103, 109, 112, 114, 120, 121, 123, 131, 132, 133, 139, 144, 154, 155, 158, 163, 168, 175, 178, 186, 187, 197, 197, 205, 209, 212, 219, 221, 221, 223, 224, 227, 234, 240, 248, 250, 250, 251, 260, 268, 270, 275, 307, 308, 311, 312, 326, 354, 356, 360, 362, 407, 415, 432, 434, 434, 462, 495, 512], "q = (0, 1/2, 1/2)": [58, 58, 63, 63, 77, 77, 80, 80, 91, 91, 96, 96, 103, 103, 112, 112, 117, 117, 123, 123, 132, 132, 138, 138, 151, 151, 155, 155, 171, 171, 179, 179, 184, 184, 187, 187, 208, 208, 214, 214, 220, 220, 226, 226, 233, 233, 247, 247, 251, 251, 258, 258, 266, 266, 274, 274, 303, 303, 342, 342, 360, 360, 377, 377, 390, 390, 411, 411, 473, 473, 496, 496], "q = (0, 1/2, 0)": [59, 59, 68, 68, 72, 72, 78, 78, 88, 88, 95, 95, 102, 102, 113, 113, 116, 116, 122, 122, 134, 134, 139, 139, 147, 147, 163, 163, 164, 164, 180, 180, 186, 186, 194, 194, 204, 204, 206, 206, 222, 222, 222, 222, 236, 236, 246, 246, 255, 255, 261, 261, 269, 269, 274, 274, 302, 302, 339, 339, 365, 365, 380, 380, 391, 391, 407, 407, 482, 482, 488, 488], "q = (1/2, 1/2, 0)": [61, 61, 66, 66, 74, 74, 79, 79, 87, 87, 89, 89, 105, 105, 115, 115, 118, 118, 128, 128, 130, 130, 141, 141, 147, 147, 162, 162, 164, 164, 178, 178, 186, 186, 196, 196, 207, 207, 216, 216, 222, 222, 226, 226, 232, 232, 245, 245, 254, 254, 255, 255, 260, 260, 276, 276, 303, 303, 340, 340, 357, 357, 390, 390, 395, 395, 407, 407, 478, 478, 482, 482], "q = (1/2, 1/2, 1/2)": [61, 61, 64, 64, 78, 78, 83, 83, 94, 94, 99, 99, 104, 104, 108, 108, 121, 121, 125, 125, 131, 131, 135, 135, 149, 149, 156, 156, 164, 164, 181, 181, 187, 187, 189, 189, 214, 214, 218, 218, 221, 221, 226, 226, 238, 238, 239, 239, 250, 250, 254, 254, 268, 268, 273, 273, 299, 299, 331, 331, 371, 371, 383, 383, 392, 392, 409, 409, 469, 469, 493, 493]}, "dispersion_cm-1": {"(ζ, 0, 0)": {"ζ = 0": [0, 0, 0, 37, 42, 59, 67, 74, 79, 82, 84, 93, 95, 105, 114, 120, 120, 123, 127, 129, 129, 130, 133, 136, 140, 144, 152, 154, 174, 180, 182, 183, 187, 187, 188, 197, 202, 205, 209, 217, 219, 220, 225, 229, 231, 235, 237, 246, 250, 252, 253, 256, 262, 263, 288, 295, 300, 311, 315, 324, 356, 360, 367, 368, 405, 427, 430, 432, 433, 447, 502, 509], "ζ = 1/4*": [23, 25, 38, 46, 49, 55, 64, 70, 76, 82, 86, 89, 97, 105, 111, 120, 121, 123, 124, 126, 128, 132, 134, 136, 138, 143, 154, 155, 172, 179, 181, 183, 184, 185, 188, 201, 204, 205, 214, 216, 220, 221, 223, 224, 232, 232, 239, 246, 247, 252, 253, 261, 263, 263, 279, 302, 304, 312, 315, 327, 352, 360, 361, 371, 403, 423, 432, 434, 436, 447, 501, 510], "ζ = 1/2": [38, 40, 41, 48, 52, 59, 65, 65, 83, 84, 86, 86, 98, 104, 106, 113, 121, 121, 124, 125, 131, 132, 133, 134, 138, 143, 154, 159, 171, 177, 179, 180, 185, 185, 188, 204, 206, 210, 213, 217, 220, 221, 222, 225, 229, 231, 234, 247, 249, 251, 255, 262, 263, 267, 270, 306, 307, 315, 315, 327, 353, 355, 361, 371, 401, 421, 432, 435, 440, 446, 501, 510]}, "(0, ζ, 0)": {"ζ = 0": [0, 0, 0, 37, 49, 59, 66, 74, 79, 84, 85, 90, 95, 101, 105, 114, 120, 123, 123, 129, 129, 130, 135, 140, 144, 152, 154, 154, 175, 176, 180, 183, 187, 187, 187, 202, 203, 205, 208, 214, 219, 224, 225, 228, 229, 237, 239, 249, 250, 252, 256, 262, 262, 263, 285, 288, 298, 311, 315, 319, 356, 360, 363, 367, 404, 405, 427, 432, 445, 487, 496, 502], "ζ = 1/4*": [33, 39, 62, 64, 68, 73, 74, 78, 79, 81, 84, 85, 95, 105, 107, 111, 114, 117, 118, 124, 130, 136, 139, 145, 150, 154, 155, 160, 169, 178, 179, 181, 181, 185, 187, 194, 203, 207, 208, 209, 215, 216, 228, 232, 236, 238, 246, 247, 249, 254, 256, 258, 266, 270, 277, 284, 300, 305, 329, 338, 347, 354, 376, 376, 398, 400, 416, 423, 461, 487, 491, 496], "ζ = 1/2": [59, 59, 68, 68, 72, 72, 78, 78, 88, 88, 95, 95, 102, 102, 113, 113, 116, 116, 122, 122, 134, 134, 139, 139, 147, 147, 163, 163, 164, 164, 180, 180, 186, 186, 194, 194, 204, 204, 206, 206, 222, 222, 222, 222, 236, 236, 246, 246, 255, 255, 261, 261, 269, 269, 274, 274, 302, 302, 339, 339, 365, 365, 380, 380, 391, 391, 407, 407, 482, 482, 488, 488]}, "(0, 0, ζ)": {"ζ = 0": [0, 0, 0, 37, 42, 59, 66, 74, 79, 82, 84, 92, 95, 105, 107, 114, 120, 123, 125, 129, 129, 130, 132, 136, 140, 144, 152, 154, 174, 175, 180, 182, 187, 187, 196, 197, 202, 205, 210, 219, 220, 223, 225, 229, 231, 237, 237, 246, 250, 252, 252, 262, 263, 282, 288, 292, 300, 306, 311, 315, 356, 360, 367, 394, 405, 406, 427, 432, 433, 458, 497, 502], "ζ = 1/4*": [21, 26, 33, 45, 46, 54, 69, 71, 76, 82, 82, 94, 98, 100, 110, 110, 120, 123, 125, 127, 128, 131, 136, 136, 139, 141, 153, 163, 172, 174, 176, 181, 182, 184, 200, 201, 203, 205, 212, 215, 219, 221, 223, 229, 234, 237, 239, 245, 250, 252, 253, 262, 262, 284, 288, 293, 300, 302, 311, 318, 355, 361, 366, 396, 402, 410, 423, 431, 433, 461, 493, 507], "ζ = 1/2": [30, 38, 42, 43, 53, 53, 70, 75, 82, 86, 86, 88, 90, 99, 102, 106, 122, 124, 125, 126, 126, 133, 135, 137, 143, 150, 154, 160, 173, 173, 173, 178, 181, 181, 199, 202, 205, 208, 213, 217, 218, 219, 224, 229, 230, 239, 242, 242, 250, 252, 253, 261, 262, 286, 287, 295, 299, 300, 311, 319, 355, 362, 364, 395, 404, 410, 420, 431, 434, 463, 490, 510]}}, "density_of_states": {"bin_width_cm-1": 40, "percent_of_modes": [1, 10, 14, 13, 12, 14, 12, 5, 4, 5, 4, 2, 3]}, "mean_frequency_cm-1": 215, "mean_frequency_by_element_cm-1": {"Ba": 96, "Co": 216, "Cl": 161, "F": 256}, "debye_temperature_of_the_mean_frequency_K": 412, "widest_gap_cm-1": 0, "zero_point_energy_meV_per_atom": 39.9, "vibrational_free_energy_meV_per_atom": {"50 K": 39, "100 K": 36, "200 K": 20, "298 K": -6, "600 K": -126, "1000 K": -345}, "vibrational_entropy_J_per_K_mol_atoms": {"50 K": 2.9, "100 K": 9.4, "200 K": 21.0, "298 K": 29.5, "600 K": 46.0, "1000 K": 58.5}, "isochoric_heat_capacity_J_per_K_mol_atoms": {"50 K": 5.8, "100 K": 13.1, "200 K": 20.0, "298 K": 22.4, "600 K": 24.3, "1000 K": 24.7}, "isochoric_specific_heat_at_298_K_J_per_g_K": 0.479, "mean_on_site_force_constant_N_per_m": {"Ba": 92, "Co": 205, "Cl": 60, "F": 87}, "rms_displacement_along_one_axis_at_298_K_Å": {"Ba": 0.098, "Co": 0.088, "Cl": 0.112, "F": 0.126}, "rms_displacement_along_one_axis_at_0_K_Å": {"Ba": 0.039, "Co": 0.043, "Cl": 0.058, "F": 0.068}, "rms_displacement_by_axis_at_298_K_Å": {"Ba": {"a": 0.108, "b": 0.094, "c": 0.091}, "Co": {"a": 0.091, "b": 0.084, "c": 0.088}, "Cl": {"a": 0.123, "b": 0.111, "c": 0.099}, "F": {"a": 0.133, "b": 0.129, "c": 0.115}}}, "structure": {"cell": {"a": 7.666, "b": 5.815, "c": 8.943, "beta": 106.96}, "sites": [["Ba", "2e", 0.1662, 0.25, 0.4109], ["Ba", "2e", 0.204, 0.25, 0.9275], ["Co", "2e", 0.6725, 0.25, 0.2664], ["Co", "2e", 0.6859, 0.25, 0.8266], ["Cl", "2e", 0.6212, 0.25, 0.5318], ["F", "2e", 0.7537, 0.25, 0.0672], ["F", "4f", 0.126, 0.5055, 0.159], ["F", "4f", 0.1396, 0.4997, 0.6545], ["F", "4f", 0.4927, 0.0023, 0.1669]], "relaxed_in": "r²SCAN+U (U = 2.3 eV on Co)", "starting_structure": "a measured one from the Crystallography Open Database"}, "ground_state": {"method": "r²SCAN+U", "program": "dft", "energy_above_hull_meV_per_atom": 0, "magnetic_order": "ferrimagnetic"}, "notes_on_the_results": {"notes": ["The zone's boundary is listed only where a wave doubles the cell. The softest mode there has 88% of its kinetic energy on F. F moves furthest.", "The spectrum has no gap wider than 6 cm⁻¹.", "The remaining notes are on the crystal's structure and ground state.", "Its opposed Co moments are equal, as in an antiferromagnet, and it counts as ferrimagnetic only because no symmetry relates their sites."]}, "run_times": {"this_property": ["r²SCAN+U single point, 178 runs (spin-polarised): from 18 s (24 atoms, 32 k-points) to 1.9 min (48 atoms, 16 k-points) on 16 vCPUs, summing to 2.5 h.", "PBEsol+U single point, 4 runs (24 atoms, spin-polarised): from 17 s (18 k-points, light settings) to 36 s (24 k-points) on 4 vCPUs (AMD EPYC), summing to 98 s.", "PBEsol+U single point (24 atoms, 120 k-points, spin-polarised): 27 s on 16 vCPUs (AMD EPYC).", "PBEsol+U search for the lowest filling of the orbitals, 2 runs (24 atoms, 8 k-points, spin-polarised, light settings): 18 s to 4.4 min each on 4 vCPUs (AMD EPYC).", "PBEsol+U relaxation (24 atoms, 24 k-points, spin-polarised, 5 steps): 16 s on 16 vCPUs (AMD EPYC).", "PBEsol+U single point with band energies, 2 runs (24 atoms, 120 k-points, spin-polarised): 27 s (bands at 41 k-points) and 48 s (bands at 86 k-points) on 16 vCPUs (AMD EPYC).", "PBEsol+U DFPT permittivity and Born charges with their ground state (24 atoms, 24 k-points, spin-polarised): 5.8 min on 16 vCPUs (AMD EPYC).", "phonopy, phonon spectrum and thermal properties from given force constants (24 atoms): 8 s on 4 vCPUs (AMD EPYC).", "phonopy, phonon density of states from given force constants (24 atoms): 4 s on 4 vCPUs (AMD EPYC).", "phonopy, phonon dispersion from given force constants (24 atoms): 2 s on 4 vCPUs (AMD EPYC).", "Together these used 43 vCPU-hours."]}}